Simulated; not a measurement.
{"formula": "MoS2", "space_group": "P6_3/mmc", "property": "point defect", "of": {"defect": "Te on S's site"}, "method": {"name": "r²SCAN+rVV10 supercell at one k-point, searched from several starting structures in PBEsol, corrected for its size, and set against HSE06's band edges, with the energies of the states that are stable or nearly so from a larger supercell of 114 atoms", "program": "VASP 6.6.1, with our DFT code for the band edges and the permittivity, and pydefect 0.10.1 for the correction", "known_error": "This sort of defect wasn't checked systematically, but donors' levels deeper than 0.1 eV were 0.4 eV from measured ones on average, and anion vacancies' 0.6 eV; formation energies were 0.5 eV off for Schottky and Frenkel pairs, nearly all in halides, and a like calculation of neutral oxygen vacancies was 0.8 eV off; those tests had no larger supercell."}, "notes": ["Charges from +2 to −2 were calculated, in a supercell of 54 atoms whose images lie 9.5 Å apart. There, at one mean-value k-point, away from Γ, VASP relaxed 15 defect structures with PBEsol, and then, with r²SCAN+rVV10, the best at each charge that the defect held. A relaxation stops, often at its first step in the second functional, once it is predicted to gain under 4 meV more in the first or 8 meV in the second, and that gain is counted. One that runs out of steps may have up to 50 meV left. The size correction (after Kumagai and Oba) uses a static permittivity of 5.8 to 14.8 by axis.", "An electron that might trap itself beside it wasn't sought. Only the nearest neighbours are listed, so longer bonds may be left out."], "caution": "Some of these results are doubtful; see the notes after them.", "values": {"host_band_gap_eV": 1.47, "stable_charges": [0], "transition_levels": [], "formation_energy_with_fermi_level_at_valence_band_top_eV": {"0": 0.22}, "formation_energy_with_fermi_level_in_mid_gap_eV": 0.22, "growth_for_these_energies": {"favours_the_defect": "most", "chemical_potentials_from_elements_at_0_K_eV": {"Te": -0.36, "S": -1.39}, "in_equilibrium_with": ["solid MoTe₂ from the Materials Project"]}}, "structure": {"cell": {"a": 3.173, "c": 12.435}, "sites": [["Mo", "2c", "1/3", "2/3", 0.25], ["S", "4f", "1/3", "2/3", 0.6249]], "relaxed_in": "r²SCAN+rVV10", "starting_structure": "a measured one from the Crystallography Open Database"}, "ground_state": {"method": "r²SCAN+rVV10", "program": "our DFT code", "energy_above_hull_meV_per_atom": 0, "magnetic_order": "none"}, "notes_on_the_results": {"notes": ["Aligned by the mean electrostatic potential, HSE06's valence-band top lies 0.28 eV below r²SCAN+rVV10's, and its conduction-band bottom 0.18 eV above r²SCAN+rVV10's, whose gap is 1.02 eV with the supercell's settings. Unless it is said below, a deep level stays put while those edges move, so its depth changes by that edge's shift.", "With r²SCAN+rVV10, VASP also relaxed the states that are stable or nearly so in a larger supercell, of 114 atoms whose images lie 13.8 Å apart, and corrected them likewise. That changed their energies by 0.00 eV at 0. The results include those changes, while the structures and any other state's energy are the first cell's. Counting from the valence-band top, the first cell alone gave no level in the gap.", "The defect is neutral at every Fermi level, with no level in the gap.", "At a charge of 0, it has 3 Mo at 2.70 Å and 6 S at 3.22 Å, where S had 3 Mo at 2.40 Å and 6 S at 3.17 Å, and lies 0.3 Å off the site.", "The supercell's shape and volume were held, and the strain around this Te reaches its images, so the formation energies may be too high or too low.", "The functionals r²SCAN+rVV10, HSE06 and DD-RSH-CAM agree that this defect stays neutral, with no donor or acceptor level. These results aren't independent: each hybrid starts from r²SCAN+rVV10's structures and spins and tries no other charge, and r²SCAN+rVV10 takes HSE06's band edges.", "The remaining notes are on the crystal's structure and ground state.", "At its size, the gap in r²SCAN+rVV10 is typically 20 to 40% too narrow, by our tests, and can be under half the real one."]}, "run_times": {"this_property": ["Our DFT code, r²SCAN single point, 2 runs (6 atoms): 4 s (98 k-points) and 9 s (432 k-points) on 4 vCPUs (Intel Xeon).", "Our DFT code, r²SCAN single point with band energies, 4 runs (6 atoms): from 7 s (98 k-points, bands at 8 k-points) to 11 s (98 k-points, bands at 79 k-points) on 4 vCPUs (Intel Xeon), summing to 34 s.", "Our DFT code, HSE06 single point with band energies (6 atoms, 243 k-points, bands at 4 k-points): 47 s on 16 vCPUs (Intel Xeon).", "Our DFT code, r²SCAN DFPT Γ-point phonons, permittivity and Born charges with their ground state (6 atoms, 243 k-points, further k-points of its own for the field's response): 12 s on 16 vCPUs (Intel Xeon).", "pydefect, finite-size charge corrections, 13 runs: 2 to 3 s each on 4 vCPUs (AMD EPYC), summing to 36 s.", "Its runs, timed or not, include those on the perfect crystal, and any on an element, but not those behind its hull of competing phases."]}}